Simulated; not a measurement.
{"series": "Crystals of M(C9H11F6N2O)(Me)2 (C9H11F6N2O is CN(C)CCN=C(C=C([O-])C(F)(F)F)C(F)(F)F; Me is [CH3-])", "what_changes": "the metal M, or the crystal's form", "about": "These values are gathered from the members' own records, and the series may have further members that aren't given here. A pair of members is compared in the methods that have both. The methods disagree on it if two put it in opposite orders, each by more than any stated margin, and it's otherwise too close to tell if one is within that margin. Signs are counted likewise. A percentage is null where the mean size is within the margin. Agreement between methods doesn't show that they're right.", "quantities": [{"quantity": "the static energy of sublimation, in kJ/mol", "methods_and_checks": ["Plane-wave PAW DFT in VASP 6.6.1, at 520 eV, without spin–orbit coupling. rev-vdW-DF2 relaxed the crystal, with its cell and in its starting symmetry unless a mode at Γ proved clearly unstable, and the free molecule. r²SCAN-D4, r²SCAN+rVV10 and, in all but the dearest crystals, PBE0-D4 are single points on those structures. The compound is taken to stay this crystal and to evaporate whole: melting, other crystal forms, the loss of a ligand and decomposition weren't calculated, so a value doesn't show that it can be sublimed. In a check against measurements, rev-vdW-DF2 met our marks for enthalpies and temperatures, but missed our mark for changes between like compounds. They're mostly halides, carbonyls, cyclopentadienyls and β-diketonates, with no amide or alkoxide. Some vibrations, single points and gases' shapes were redone after its first scores. On 69 measured crystals the enthalpy's mean error was 13% in rev-vdW-DF2, 13% in r²SCAN-D4, 19% in r²SCAN+rVV10 and 11% in PBE0-D4, with biases of +8%, +3%, +17% and +3%. Part of that is the measurements', as two of one compound differ by 13% on average, in the 39 that have several. In rev-vdW-DF2 the change between 92 like pairs was off by 14 kJ/mol (81% of its mean size), with the right sign in 40 of the 53 changes of 10 kJ/mol or more. On 29, the kelvins at which a measured pressure is reached were off by 8%, 12%, 8% and 12%, in that order of methods, and the pressures by a mean 1.0, 1.6, 1.0 and 1.7 powers of ten. For the 16 metal-organics, hypothetical packings included, log10 of the calculated pressure over the measured one averaged +1.2, +1.9, +0.1 and +2.4, and 9 M(acac)3's entropies of sublimation were 12 to 20% too high, which r²SCAN+rVV10's high enthalpies offset. Hypothetical packings were off by 24% in 25 enthalpies and 15% in 6 temperatures, in rev-vdW-DF2. The worst temperature, ZrBr4's, was off by -44%."], "members": [{"member": "Al(C9H11F6N2O)(Me)2 in P2_1/c, hypothetical, packed as its analogue in COD 4314281", "rev-vdW-DF2": 108.2, "r²SCAN-D4": 101.4, "r²SCAN+rVV10": 119.7, "PBE0-D4": 89.9}, {"member": "Ga(C9H11F6N2O)(Me)2 in P2_1/c, hypothetical, packed as its analogue in COD 4314281", "rev-vdW-DF2": 106.6, "r²SCAN-D4": 102.1, "r²SCAN+rVV10": 118.9, "PBE0-D4": 93.0}, {"member": "In(C9H11F6N2O)(Me)2 in P2_1/c, COD 4314281", "rev-vdW-DF2": 110.2, "r²SCAN-D4": 105.1, "r²SCAN+rVV10": 122.9, "PBE0-D4": 96.7}], "agreement": {"margin": 2.0, "all methods": {"on_each_member's_sign": {"agree": 3, "disagree": 0}, "on_each_pair's_order": {"agree": 1, "disagree": 0, "too_close_to_tell": 2}}, "r²SCAN-D4 against rev-vdW-DF2": {"on_each_member's_sign": {"agree": 3, "disagree": 0}, "on_each_pair's_order": {"agree": 1, "disagree": 0, "too_close_to_tell": 2}, "mean_difference": -5.47, "mean_absolute_difference_as_percent_of_the_mean_size": 5.0, "mean_absolute_difference_in_changes_between_members_as_percent_of_their_mean_size": 63.9}, "r²SCAN+rVV10 against rev-vdW-DF2": {"on_each_member's_sign": {"agree": 3, "disagree": 0}, "on_each_pair's_order": {"agree": 1, "disagree": 0, "too_close_to_tell": 2}, "mean_difference": 12.2, "mean_absolute_difference_as_percent_of_the_mean_size": 11.2, "mean_absolute_difference_in_changes_between_members_as_percent_of_their_mean_size": 33.3}, "PBE0-D4 against rev-vdW-DF2": {"on_each_member's_sign": {"agree": 3, "disagree": 0}, "on_each_pair's_order": {"agree": 1, "disagree": 0, "too_close_to_tell": 2}, "mean_difference": -15.1, "mean_absolute_difference_as_percent_of_the_mean_size": 14.0, "mean_absolute_difference_in_changes_between_members_as_percent_of_their_mean_size": 133.3}}}, {"quantity": "the temperature at which the crystal's vapour pressure is 133 Pa, in K", "methods_and_checks": ["Plane-wave PAW DFT in VASP 6.6.1, at 520 eV, without spin–orbit coupling. rev-vdW-DF2 relaxed the crystal, with its cell and in its starting symmetry unless a mode at Γ proved clearly unstable, and the free molecule. r²SCAN-D4, r²SCAN+rVV10 and, in all but the dearest crystals, PBE0-D4 are single points on those structures. The compound is taken to stay this crystal and to evaporate whole: melting, other crystal forms, the loss of a ligand and decomposition weren't calculated, so a value doesn't show that it can be sublimed. Every method shares rev-vdW-DF2's harmonic vibrations. The crystal has no thermal expansion or disorder, which overstates the entropy of sublimation and the pressure. The gas is ideal, with one conformer and any mirror image. Above its melting point the real pressure is the liquid's, which is lower. In a check against measurements, rev-vdW-DF2 met our marks for enthalpies and temperatures, but missed our mark for changes between like compounds. They're mostly halides, carbonyls, cyclopentadienyls and β-diketonates, with no amide or alkoxide. Some vibrations, single points and gases' shapes were redone after its first scores. On 69 measured crystals the enthalpy's mean error was 13% in rev-vdW-DF2, 13% in r²SCAN-D4, 19% in r²SCAN+rVV10 and 11% in PBE0-D4, with biases of +8%, +3%, +17% and +3%. Part of that is the measurements', as two of one compound differ by 13% on average, in the 39 that have several. In rev-vdW-DF2 the change between 92 like pairs was off by 14 kJ/mol (81% of its mean size), with the right sign in 40 of the 53 changes of 10 kJ/mol or more. On 29, the kelvins at which a measured pressure is reached were off by 8%, 12%, 8% and 12%, in that order of methods, and the pressures by a mean 1.0, 1.6, 1.0 and 1.7 powers of ten. For the 16 metal-organics, hypothetical packings included, log10 of the calculated pressure over the measured one averaged +1.2, +1.9, +0.1 and +2.4, and 9 M(acac)3's entropies of sublimation were 12 to 20% too high, which r²SCAN+rVV10's high enthalpies offset. Hypothetical packings were off by 24% in 25 enthalpies and 15% in 6 temperatures, in rev-vdW-DF2. The worst temperature, ZrBr4's, was off by -44%."], "members": [{"member": "Al(C9H11F6N2O)(Me)2 in P2_1/c, hypothetical, packed as its analogue in COD 4314281", "rev-vdW-DF2": 358.0, "r²SCAN-D4": 334.0, "r²SCAN+rVV10": 399.0, "PBE0-D4": 294.0}, {"member": "Ga(C9H11F6N2O)(Me)2 in P2_1/c, hypothetical, packed as its analogue in COD 4314281", "rev-vdW-DF2": 351.0, "r²SCAN-D4": 336.0, "r²SCAN+rVV10": 395.0, "PBE0-D4": 303.0}, {"member": "In(C9H11F6N2O)(Me)2 in P2_1/c, COD 4314281", "rev-vdW-DF2": 362.0, "r²SCAN-D4": 344.0, "r²SCAN+rVV10": 407.0, "PBE0-D4": 315.0}], "agreement": {"margin": 5.0, "all methods": {"on_each_member's_sign": {"agree": 3, "disagree": 0}, "on_each_pair's_order": {"agree": 1, "disagree": 1, "too_close_to_tell": 1}}, "r²SCAN-D4 against rev-vdW-DF2": {"on_each_member's_sign": {"agree": 3, "disagree": 0}, "on_each_pair's_order": {"agree": 1, "disagree": 0, "too_close_to_tell": 2}, "mean_difference": -19.0, "mean_absolute_difference_as_percent_of_the_mean_size": 5.3, "mean_absolute_difference_in_changes_between_members_as_percent_of_their_mean_size": 81.8}, "r²SCAN+rVV10 against rev-vdW-DF2": {"on_each_member's_sign": {"agree": 3, "disagree": 0}, "on_each_pair's_order": {"agree": 1, "disagree": 0, "too_close_to_tell": 2}, "mean_difference": 43.3, "mean_absolute_difference_as_percent_of_the_mean_size": 12.1, "mean_absolute_difference_in_changes_between_members_as_percent_of_their_mean_size": 36.4}, "PBE0-D4 against rev-vdW-DF2": {"on_each_member's_sign": {"agree": 3, "disagree": 0}, "on_each_pair's_order": {"agree": 1, "disagree": 1, "too_close_to_tell": 1}, "mean_difference": -53.0, "mean_absolute_difference_as_percent_of_the_mean_size": 14.8, "mean_absolute_difference_in_changes_between_members_as_percent_of_their_mean_size": 154.5}}}]}